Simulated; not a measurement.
{"formula": "TeSe", "space_group": "P1", "property": "point defect", "of": {"defect": "P on Se's site", "site": ["Se", "1a", 0.7339, 0.7725, 0.8357]}, "method": {"name": "HSE06 supercell at one k-point, with the atoms held where r²SCAN+rVV10 left them after a search in PBEsol, and corrected for its size", "program": "VASP 6.6.1, with our DFT code for the band gap and the permittivities, and pydefect 0.10.1 for the correction", "known_error": "Only two deep acceptors' levels were checked, which were 0.06 and 0.13 eV deeper than measured."}, "notes": ["Charges from +3 to −1 were calculated, in a supercell of 48 atoms whose images lie 11.5 Å apart. There, at one mean-value k-point, away from Γ, VASP relaxed 19 defect structures with PBEsol, and then, with r²SCAN+rVV10, the best at each charge that the defect held. A relaxation stops, often at its first step in the second functional, once it is predicted to gain under 4 meV more in the first or 8 meV in the second, and that gain is counted. One that runs out of steps may have up to 50 meV left. The size correction (after Kumagai and Oba) uses a static permittivity of 19 to 31 by axis. Of three sites it is on the one that is lowest at a charge of −1, by 0.12 and 0.17 eV in PBEsol. Its other charges were started only there, and on another site its levels may differ.", "Only the nearest neighbours are listed, so longer bonds may be left out.", "The remaining notes are on the crystal's structure and ground state.", "Without spin–orbit coupling, a narrow gap in r²SCAN+rVV10 of a compound of Sb, Te, Hg or Tl can be too wide as well as too narrow.", "With spin–orbit coupling a gap in r²SCAN+rVV10 is usually too narrow, so it needn't be nearer the real one than the gap without."], "values": {"host_band_gap_eV": 1.02}, "structure": {"cell": {"a": 4.314, "b": 4.361, "c": 10.986, "alpha": 89.07, "beta": 89.46, "gamma": 61.12}, "sites": [["Te", "1a", 0, 0, 0], ["Te", "1a", 0.0043, 0.9924, 0.5149], ["Te", "1a", 0.7362, 0.7229, 0.336], ["Se", "1a", 0.5047, 0.2229, 0.1666], ["Se", "1a", 0.504, 0.23, 0.6816], ["Se", "1a", 0.7339, 0.7725, 0.8357]], "relaxed_in": "r²SCAN+rVV10", "starting_structure": "a calculated one from the Materials Project"}, "ground_state": {"method": "r²SCAN+rVV10", "program": "our DFT code", "energy_above_hull_meV_per_atom": 2, "magnetic_order": "none"}, "notes_on_the_results": {"notes": ["VASP then ran HSE06 on four of the defect's structures and on the perfect cell, with the atoms held. Those are the states that were stable in r²SCAN or might become so, and the hybrid hasn't tested any other charge. The valence-band top is the perfect cell's highest level, moved by r²SCAN's step from its k-point to the true top, and the gap of 1.0 eV is HSE06's by our DFT code. These values leave out spin–orbit coupling, which narrows the ground state's gap by 0.14 eV.", "As the Fermi level rises through the gap, the defect's charge goes from +1 to −1. (+1/−1) lies 0.22 eV above the valence-band top and 0.80 eV below the conduction-band bottom. It takes more than one electron at once (negative U), and there the charge 0 lies 0.21 eV higher by a hydrogen-like estimate.", "Counting from the valence-band top, the study from r²SCAN+rVV10's energies, in the same gap, has (+1/−1) at 0.08 eV.", "At a charge of −1, it has 1 Se at 2.28 Å and 2 Te at 2.56 to 2.76 Å, where Se had 1 Se at 2.42 Å and 1 Te at 2.60 Å. At a charge of +1, it has 2 Se at 2.31 to 2.35 Å and 1 Te at 2.59 Å, where Se had 1 Se at 2.42 Å and 1 Te at 2.60 Å, and one Se atom has moved 0.9 Å towards the defect's site."]}, "run_times": {"this_property": ["Our DFT code, r²SCAN single point, 2 runs (6 atoms): 10 s (50 k-points) and 26 s (252 k-points) on 4 vCPUs (Intel Xeon).", "Our DFT code, r²SCAN single point with band energies, 5 runs (6 atoms): from 14 s (140 k-points, bands at 15 k-points) to 56 s (140 k-points, bands at 370 k-points) on 4 vCPUs, summing to 2.3 min.", "Our DFT code, r²SCAN single point with band energies (6 atoms, 140 k-points, bands at 15 k-points): 5 s on 16 vCPUs (AMD EPYC).", "Our DFT code, HSE06 single point with band energies (6 atoms, 96 k-points, bands at 7 k-points): 4.0 min on 16 vCPUs (AMD EPYC).", "Our DFT code, r²SCAN DFPT Γ-point phonons, permittivity and Born charges with their ground state (6 atoms, 252 k-points, further k-points of its own for the field's response): 3.2 min on 16 vCPUs (AMD EPYC).", "pydefect, finite-size charge corrections, 24 runs: 2 to 3 s each on 4 vCPUs (AMD EPYC), summing to 59 s.", "Its runs, timed or not, include those on the perfect crystal, and the semilocal search for the defect's structures."]}}